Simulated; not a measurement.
{"formula": "Na2C2O4N8·3H2O", "space_group": "C2", "property": "large polarons", "method": {"name": "r²SCAN, by Fröhlich's model and Feynman's solution of it, from the band masses, the Born charges and the vibrations at Γ", "program": "dft", "known_error": "In our tests on six simple semiconductors and halides, the electrons' coupling lay within 20% of the value that follows from measurements in five (listed by Devreese, arXiv:cond-mat/0004497) and was half of it in CuCl (whose measured phonon we took from memory), and holes, edges of d or f bands and compounds of Pb, Bi or Po weren't tested."}, "notes": ["Masses are in electron masses, at the polar phonons' energy from each band edge, and α is the Fröhlich coupling. The model leaves out short-range forces, which can trap a carrier whatever its α.", "Here k is in the reciprocal vectors of the cell that is given.", "The remaining notes are on the crystal's structure and ground state.", "The gap in r²SCAN is typically 20 to 30% too narrow, by our tests."], "values": {"electron_frohlich_coupling": 16.9, "electron_polaron_binding_meV": null, "electron_polaron_mass_m_e": null, "hole_frohlich_coupling": 13.2, "hole_polaron_binding_meV": null, "hole_polaron_mass_m_e": null, "mean_longitudinal_polar_phonon_meV": 57}, "structure": {"cell": {"a": 8.803, "b": 12.433, "c": 6.102, "beta": 129.2}, "sites": [["Na", "4c", 0.2286, 0, 0.5855], ["C", "4c", 0.1064, 0.2753, 0.4206], ["O", "2a", 0, 0.5868, 0], ["O", "4c", 0.0937, 0.9613, 0.8202], ["O", "4c", 0.1599, 0.7394, 0.8611], ["O", "4c", 0.2474, 0.1152, 0.2826], ["N", "4c", 0.0524, 0.3721, 0.4602], ["N", "4c", 0.0564, 0.1808, 0.4633], ["N", "4c", 0.2097, 0.2928, 0.3265], ["N", "4c", 0.2353, 0.7123, 0.7481], ["H", "4c", 0.0571, 0.6347, 0.9425], ["H", "4c", 0.1342, 0.8866, 0.8726], ["H", "4c", 0.1565, 1.0028, 0.9919]], "relaxed_in": "r²SCAN", "starting_structure": "a measured one from the Crystallography Open Database"}, "ground_state": {"method": "r²SCAN", "program": "dft", "energy_above_hull_meV_per_atom": 477, "magnetic_order": "none"}, "notes_on_the_results": {"notes": ["ε∞ is 2.86 and ε₀ is 4.98, and 1/ε∞ − 1/ε₀, as a mean over directions, is 0.154. The longitudinal polar modes that screen most lie between 20 and 179 meV. One mean stands for them only roughly.", "Electrons, at the zone-boundary point k = (0, 1, 0): the conductivity mass is 39, and α uses ⟨√m⟩² = 41. Summed over the polar modes, α is 16.95, and with a mean phonon of 57 meV the length √(ħ/2mω) is 1.3 Å. The polaron is bound by 1910 meV, and its mass is 63000. The polaron's binding and mass count as no value, since so strongly coupled a carrier may well trap itself and hop, which a large polaron's model doesn't describe.", "Holes, at the zone-boundary point k = (0, 1, 0): the conductivity mass is 20, and α uses ⟨√m⟩² = 23. Summed over the polar modes, α is 13.19, and with a mean phonon of 55 meV the length √(ħ/2mω) is 1.7 Å. The polaron is bound by 1170 meV, and its mass is 11000. By direction and band, the masses run from about 9.8 to 56 or more, so one mass stands for them only roughly. The polaron's binding and mass count as no value, since so strongly coupled a carrier may well trap itself and hop, which a large polaron's model doesn't describe."]}, "run_times": {"this_property": ["r²SCAN DFPT Γ-point phonons, permittivity and Born charges with their ground state (25 atoms, 60 k-points, further k-points of its own for the field's response): 83 s on 16 vCPUs (AMD EPYC).", "r²SCAN single point with band energies (25 atoms, 36 k-points, bands at 105 k-points): 39 s on 16 vCPUs (Intel Xeon).", "Together these used 33 vCPU-minutes."]}}